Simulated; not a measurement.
{"formula": "Bi4Cu4S9", "space_group": "Pnma", "property": "point defect", "of": {"defect": "As on S's site", "site": ["S", "4c", 0.1899, 0.25, 0.2473]}, "method": {"name": "HSE06 supercell at one k-point, with the atoms held where r²SCAN left them after a search in PBEsol, and corrected for its size", "program": "VASP 6.6.1, with our DFT code for the band gap and the permittivities, and pydefect 0.10.1 for the correction"}, "notes": ["Only the nearest neighbours are listed, so longer bonds may be left out.", "The remaining notes are on the crystal's structure and ground state.", "The ground state's band edges weren't searched for again with spin–orbit coupling, so its gap with that may be too wide. The ground state's two gaps alone don't show whether spin–orbit coupling has inverted the bands.", "r²SCAN puts Cu's and Ag's filled d levels too high, so such a compound's gap is typically 0.6 to 1.1 eV too narrow, and can close.", "With spin–orbit coupling a gap in r²SCAN is usually too narrow, unless the bands are inverted, so it needn't be nearer the real one than the gap without."], "caution": "Some of these results are doubtful; see the notes after them.", "values": {"host_band_gap_eV": 1.55, "stable_charges": null, "transition_levels": [{"charges": "+1/-1", "above_valence_band_eV": null, "below_conduction_band_eV": null}]}, "structure": {"cell": {"a": 31.896, "b": 3.924, "c": 11.616}, "sites": [["Bi", "4c", 0.0275, 0.25, 0.1302], ["Bi", "4c", 0.2205, 0.25, 0.8524], ["Bi", "4c", 0.3918, 0.25, 0.2644], ["Bi", "4c", 0.4097, 0.25, 0.896], ["Cu", "4c", 0.0153, 0.25, 0.5816], ["Cu", "4c", 0.1362, 0.25, 0.1122], ["Cu", "4c", 0.1947, 0.25, 0.5657], ["Cu", "4c", 0.3053, 0.25, 0.6575], ["S", "4c", 0.0203, 0.25, 0.3691], ["S", "4c", 0.0303, 0.25, 0.8842], ["S", "4c", 0.0857, 0.25, 0.6089], ["S", "4c", 0.1435, 0.25, 0.9195], ["S", "4c", 0.154, 0.25, 0.4027], ["S", "4c", 0.1899, 0.25, 0.2473], ["S", "4c", 0.2628, 0.25, 0.5068], ["S", "4c", 0.3165, 0.25, 0.1733], ["S", "4c", 0.4023, 0.25, 0.6683]], "relaxed_in": "r²SCAN", "starting_structure": "a measured one from the Crystallography Open Database"}, "ground_state": {"method": "r²SCAN", "program": "our DFT code", "energy_above_hull_meV_per_atom": 17, "magnetic_order": "none"}, "notes_on_the_results": {"notes": ["Charges from +1 to −1 were calculated, in a supercell of 204 atoms whose images lie 11.6 Å apart. There, at one mean-value k-point, away from Γ, VASP relaxed eleven defect structures with PBEsol, and then, with r²SCAN, the best at each charge that the defect held. A relaxation stops, often at its first step in the second functional, once it is predicted to gain under 4 meV more in the first or 8 meV in the second, and that gain is counted. One that runs out of steps may have up to 50 meV left. The size correction (after Kumagai and Oba) uses a static permittivity of 22 to 103 by axis. Of three sites it is on the one that is lowest at a charge of −1, by 0.23 and 0.34 eV in PBEsol. Its other charges were started only there, and on another site its levels may differ. Of the nine sites that S has, only three were calculated.", "VASP then ran HSE06 on two of the defect's structures and on the perfect cell, with the atoms held. Those are the states that were stable in r²SCAN or might become so, and the hybrid hasn't tested any other charge. The valence-band top is the perfect cell's highest level, moved by r²SCAN's step from its k-point to the true top, and the gap of 1.5 eV is HSE06's by our DFT code. These values leave out spin–orbit coupling, which narrows the ground state's gap by 0.48 eV.", "As the Fermi level rises through the gap, the defect's charge seems to go from +1 to −1. (+1/−1) isn't settled: at a charge of 0, the search for a trapped hole found only one that has at most a quarter of its orbital on any one atom, and whose depth this method can't give. Whatever that state's energy, the charges +1 and −1 cross 0.31 eV above the valence-band top and 1.24 eV below the conduction-band bottom, so the acceptor level is at least that deep. The charge of +1 may not be stable at all, since the state at a charge of 0 may lie lower.", "Counting from the valence-band top, the study from r²SCAN's energies, in the same gap, has (+1/−1) unsettled at 0.65 eV. Not all of that study's levels are settled.", "At a charge of −1, it has 1 S at 2.29 Å and 3 Cu at 2.32 to 2.45 Å, where S had 1 S at 2.14 Å and 3 Cu at 2.23 to 2.32 Å, and lies 0.3 Å off the site. At a charge of +1, it has 1 S at 2.26 Å and 3 Cu at 2.35 to 2.45 Å, where S had 1 S at 2.14 Å and 3 Cu at 2.23 to 2.32 Å.", "The remaining notes are on the crystal's structure and ground state.", "Learned potentials relaxed some other structures of this formula and put them higher, and DFT didn't calculate them, so one may still be lower."], "on_the_method": {"known_error": "Only two deep acceptors' levels were checked, which were 0.06 and 0.13 eV deeper than measured."}}, "run_times": {"this_property": ["Our DFT code, r²SCAN single point (68 atoms, 10 k-points): 23 s on 16 vCPUs (AMD EPYC).", "Our DFT code, HSE06 single point with band energies (68 atoms, 6 k-points, bands at 3 k-points): 16 min on 32 vCPUs (Intel Xeon).", "Our DFT code, r²SCAN single point with band energies (68 atoms, 16 k-points, bands at 4 k-points): 26 s on 16 vCPUs (AMD EPYC).", "Our DFT code, r²SCAN DFPT Γ-point phonons, permittivity and Born charges with their ground state (68 atoms, 20 k-points, 88-point k-mesh for the density and further k-points of its own for the field's response): 23 min on 32 vCPUs (AMD EPYC).", "pydefect, finite-size charge corrections, 33 runs: 3 to 10 s each on 4 vCPUs, summing to 3.4 min.", "Its runs, timed or not, include those on the perfect crystal, and the semilocal search for the defect's structures."]}}